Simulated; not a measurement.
{"material": "amorphous SiO₂/largely crystalline HfO₂ with an oxide layer of 50% La and 50% Sc", "family": "dipole layers between amorphous silica and largely crystalline hafnia", "design": {"dopant": "La", "codopant": "Sc", "share": 50}, "added_cations_1e14_per_cm2": {"La": 3.63, "Sc": 3.63}, "method": "Learned potentials made this structure. NEP89 quenched the two films, and PET-MAD relaxed them, and then, with every mass set to 25 u, melted the middle of the stack at 5000 K, held it at 3200 K for 4.5 ps, cooled it to 1400 K in 9 ps and then to 100 K, and relaxed it. r²SCAN at 500 eV (PAW, Γ point, dipole correction) then relaxed it for up to 12 steps, towards 0.12 eV/Å. Atoms tagged 0 stayed where the potentials put them, and those tagged 2 moved as one body. The undoped stacks' and crystalline oxides' values were calculated beforehand in the DFT code, with the same PAW files. A threshold shift is the vacuum step of a blank, which is the same stack with a layer of HfO₂, less this stack's.", "check_against_measurements": "This method missed its check: for six elements, differences between mean shifts were 0.32 V off, where 0.25 was allowed and predicting no change gives 0.44. That supports a large change's direction, and not its size. The other quantities are unchecked. Measured with Sc alone, in other stacks: −0.05 V for a whole film of its oxide, with fixed charge taken out (Adachi et al., ECS Transactions 11(4), 157, 2007).", "limits": "There is no silicon channel, gate metal or fixed charge, and the layer was put at the interface by hand. The potentials have no explicit long-range electrostatics. PET-MAD's energies favour large dipoles more than r²SCAN's do, so it probably exaggerates differences between layers. The slab's free faces can set its gap. The melt's height is fixed by an assumed volume for each oxide, which the added thickness mostly repeats.", "note": "This is one small glass. Its step scatters from glass to glass by 0.6 to 1.2 V, depending on the layer, so only the mean of many is a prediction. A state's shares are as the DFT code divides it among the atoms, and another division would give other shares.", "zero_of_the_shifts": "The blank only adds HfO₂ to HfO₂, which should shift nothing, yet its vacuum step lies 0.26 ± 0.05 V from that of the stack with no layer, for an unknown cause. So the zero of these shifts is unsure by about that much, and those from the blank were mostly more negative than the measured ones.", "threshold_shift_of_all_cells_V": {"mean": -0.437, "standard_error": 0.065, "cells": 128, "mean_from_the_stack_with_no_layer": -0.172}, "r2SCAN": {"vacuum_step_hafnia_less_silica_eV": -0.451, "slab_gap_eV": 4.016, "highest_filled_state_shares": {"O": 0.95, "Si": 0.0, "Hf": 0.05, "La": 0.0, "Sc": 0.0}, "lowest_empty_state_shares": {"O": 0.41, "Si": 0.01, "Hf": 0.32, "La": 0.16, "Sc": 0.1}, "threshold_shift_V": -0.651, "largest_force_left_eV_per_angstrom": 0.104, "dopants": {"La": {"effective_coordination_number": 5.74, "oxygen_bond_angstrom": 2.466, "share_of_its_oxygens_on_Si": 0.29, "share_of_its_oxygens_on_Hf": 0.65}, "Sc": {"effective_coordination_number": 4.66, "oxygen_bond_angstrom": 2.037, "share_of_its_oxygens_on_Si": 0.29, "share_of_its_oxygens_on_Hf": 0.71}}, "Si_O_Si_bridges": 43, "oxygens_on_one_Si": 10, "O_O_bonds": 0}, "structure_from_the_learned_potentials": {"cell_angstrom": [10.5, 10.5, 29.0], "elements": "O Si O Si O O Si Si O Si O Si O O O O Si O O O O Si Si O O O Si O O O O O Si O O O O Si O O O O Si O O Si Si Si O O O Si O O Si O O O O O O Si Si O O O O O Si Si Si Si O O O O O Hf O Hf O Hf O O O O Hf O O O Hf O O O Hf Hf O O O O O Hf O O O Hf O O O O O Hf Hf Hf Hf Hf Hf O O Hf O O O O Hf Hf O Hf O O Hf O Hf O O O O Hf Hf Hf O O O O O O O O La O O O Sc La O O La Sc Sc Sc O La O O", "tags": "11000111100000111010100001100110101010001001010000001100100111111111110012121112111122121221121111122122122212211212212221221212222211112212121111111111111111111111", "positions_angstrom": [[3.614, 7.174, 10.073], [4.044, 9.066, 16.874], [5.775, 4.204, 5.458], [0.482, 7.724, 6.102], [7.397, 4.171, 7.468], [2.423, 3.757, 9.924], [8.299, 9.732, 11.488], [4.585, 6.865, 11.316], [8.69, 3.155, 11.285], [7.151, 4.893, 6.021], [1.87, 5.605, 8.337], [2.647, 4.184, 8.347], [4.549, 8.046, 6.359], [10.038, 4.964, 7.333], [6.86, 2.517, 9.536], [7.27, 5.001, 10.01], [6.718, 6.422, 9.518], [0.224, 9.252, 5.557], [7.864, 7.474, 9.155], [6.677, 8.81, 7.472], [5.162, 9.494, 15.775], [1.114, 0.074, 6.01], [10.056, 5.0, 5.702], [2.691, 8.866, 8.263], [0.391, 0.531, 7.378], [1.497, 4.641, 12.545], [1.952, 3.472, 11.494], [0.072, 7.45, 7.677], [1.223, 1.496, 5.228], [10.244, 6.195, 9.894], [4.862, 10.454, 12.915], [8.544, 4.627, 5.197], [2.734, 8.521, 9.835], [0.797, 4.043, 5.221], [0.716, 2.37, 11.533], [3.434, 2.932, 5.513], [7.188, 9.848, 10.227], [5.918, 7.465, 6.99], [4.088, 4.281, 7.612], [10.306, 6.548, 5.219], [4.572, 4.156, 14.032], [8.363, 1.619, 7.563], [0.286, 5.98, 8.358], [2.344, 9.381, 13.248], [2.669, 10.062, 6.063], [7.21, 3.553, 10.731], [9.507, 0.617, 8.185], [7.537, 9.067, 8.818], [5.611, 6.534, 8.283], [2.092, 7.518, 6.05], [8.942, 9.605, 8.29], [4.738, 3.371, 6.415], [9.01, 0.66, 11.885], [9.87, 1.333, 9.584], [7.131, 2.637, 7.953], [1.788, 3.089, 7.475], [10.334, 7.126, 12.487], [5.706, 2.26, 7.186], [6.842, 6.506, 6.053], [6.057, 3.496, 11.871], [3.406, 9.692, 10.749], [9.729, 1.897, 11.08], [4.592, 3.91, 12.461], [3.388, 2.887, 12.076], [4.219, 5.395, 11.837], [6.096, 7.035, 10.886], [4.103, 10.394, 17.846], [1.329, 8.142, 10.534], [3.668, 9.542, 12.375], [10.381, 7.494, 10.905], [1.808, 2.898, 5.837], [3.081, 8.616, 6.697], [7.56, 7.3, 17.516], [2.032, 8.989, 23.799], [7.784, 9.147, 12.92], [5.532, 8.987, 23.794], [5.575, 7.768, 19.643], [0.289, 6.787, 19.614], [8.947, 7.884, 19.638], [3.783, 2.59, 23.361], [2.01, 1.672, 18.273], [3.668, 1.001, 19.601], [4.032, 7.575, 17.453], [3.685, 5.11, 18.014], [3.785, 4.059, 21.97], [7.284, 4.058, 21.979], [2.11, 3.82, 18.628], [2.041, 6.546, 23.743], [2.67, 5.94, 15.44], [0.282, 4.062, 21.982], [7.282, 2.585, 23.365], [0.064, 7.808, 17.718], [2.5, 9.092, 16.25], [9.032, 6.545, 23.75], [3.895, 6.686, 19.511], [0.262, 1.076, 19.466], [1.954, 0.093, 20.185], [8.838, 9.262, 15.693], [2.102, 7.582, 19.062], [2.036, 3.738, 23.791], [7.286, 1.333, 21.779], [1.807, 7.29, 16.856], [3.791, 6.587, 21.784], [0.275, 1.336, 21.784], [4.137, 2.242, 16.131], [5.535, 5.176, 22.267], [0.28, 9.308, 21.985], [7.285, 6.586, 21.788], [7.397, 4.921, 18.491], [3.781, 9.307, 21.978], [9.03, 3.736, 23.799], [9.333, 4.102, 18.59], [7.491, 5.622, 16.43], [3.784, 7.838, 23.371], [3.88, 4.306, 15.862], [0.282, 7.841, 23.378], [9.032, 5.177, 22.274], [0.504, 5.331, 18.074], [5.534, 1.293, 23.731], [7.282, 7.838, 23.375], [3.781, 1.332, 21.779], [8.736, 2.199, 18.632], [7.284, 9.305, 21.98], [5.534, 6.543, 23.744], [8.905, 8.933, 17.721], [0.281, 2.589, 23.369], [5.495, 0.249, 20.169], [5.533, 10.421, 22.262], [0.284, 6.588, 21.793], [9.03, 8.988, 23.803], [2.031, 10.424, 22.267], [5.53, 3.735, 23.791], [7.236, 6.731, 19.637], [9.059, 0.093, 20.145], [1.965, 3.639, 16.491], [9.202, 5.374, 20.151], [2.031, 1.297, 23.735], [9.031, 10.425, 22.268], [7.294, 0.964, 19.531], [2.035, 5.178, 22.268], [6.807, 1.07, 15.124], [9.028, 1.294, 23.742], [6.114, 2.153, 18.297], [5.479, 5.289, 20.134], [10.284, 0.144, 17.684], [7.367, 10.357, 17.861], [0.387, 3.105, 19.499], [4.268, 7.915, 12.518], [8.837, 1.348, 16.171], [5.748, 4.701, 16.505], [8.259, 6.301, 14.75], [9.382, 8.749, 10.82], [6.292, 9.971, 14.125], [2.059, 6.991, 13.342], [3.82, 2.967, 19.444], [2.076, 5.298, 20.163], [0.317, 4.426, 14.938], [9.27, 7.882, 14.272], [5.579, 0.984, 16.723], [5.442, 4.017, 18.587], [8.959, 4.167, 16.514], [2.032, 1.133, 16.058], [0.514, 7.193, 15.146], [0.148, 2.18, 15.086]]}, "structure_after_r2SCAN": {"cell_angstrom": [10.5, 10.5, 29.0], "elements": "O Si O Si O O Si Si O Si O Si O O O O Si O O O O Si Si O O O Si O O O O O Si O O O O Si O O O O Si O O Si Si Si O O O Si O O Si O O O O O O Si Si O O O O O Si Si Si Si O O O O O Hf O Hf O Hf O O O O Hf O O O Hf O O O Hf Hf O O O O O Hf O O O Hf O O O O O Hf Hf Hf Hf Hf Hf O O Hf O O O O Hf Hf O Hf O O Hf O Hf O O O O Hf Hf Hf O O O O O O O O La O O O Sc La O O La Sc Sc Sc O La O O", "tags": "11000111100000111010100001100110101010001001010000001100100111111111110012121112111122121221121111122122122212211212212221221212222211112212121111111111111111111111", "positions_angstrom": [[3.694, 7.158, 9.987], [3.967, 8.313, 16.568], [5.775, 4.204, 5.458], [0.482, 7.724, 6.102], [7.397, 4.171, 7.468], [2.398, 3.72, 9.893], [8.368, 9.631, 11.456], [4.552, 6.789, 11.286], [8.724, 3.1, 11.284], [7.151, 4.893, 6.021], [1.87, 5.605, 8.337], [2.647, 4.184, 8.347], [4.549, 8.046, 6.359], [10.038, 4.964, 7.333], [6.891, 2.499, 9.527], [7.32, 4.987, 9.992], [6.719, 6.406, 9.53], [0.224, 9.252, 5.557], [7.852, 7.475, 9.177], [6.677, 8.81, 7.472], [5.094, 8.743, 15.482], [1.114, 0.074, 6.01], [10.056, 5.0, 5.702], [2.691, 8.866, 8.263], [0.391, 0.531, 7.378], [1.506, 4.518, 12.497], [1.964, 3.372, 11.445], [0.072, 7.45, 7.677], [1.223, 1.496, 5.228], [10.211, 6.146, 9.87], [4.919, 10.28, 12.838], [8.544, 4.627, 5.197], [2.757, 8.469, 9.82], [0.797, 4.043, 5.221], [0.736, 2.259, 11.539], [3.434, 2.932, 5.513], [7.221, 9.817, 10.237], [5.918, 7.465, 6.99], [4.088, 4.281, 7.612], [10.306, 6.548, 5.219], [4.633, 3.978, 13.92], [8.363, 1.619, 7.563], [0.286, 5.98, 8.358], [2.359, 9.451, 13.35], [2.669, 10.062, 6.063], [7.262, 3.536, 10.708], [9.507, 0.617, 8.185], [7.537, 9.067, 8.818], [5.611, 6.534, 8.283], [2.092, 7.518, 6.05], [8.942, 9.605, 8.29], [4.738, 3.371, 6.415], [9.021, 0.573, 11.899], [9.871, 1.302, 9.589], [7.131, 2.637, 7.953], [1.788, 3.089, 7.475], [10.358, 7.018, 12.426], [5.706, 2.26, 7.186], [6.842, 6.506, 6.053], [6.088, 3.458, 11.8], [3.337, 9.651, 10.766], [9.735, 1.813, 11.098], [4.607, 3.817, 12.354], [3.417, 2.776, 11.959], [4.184, 5.302, 11.755], [6.088, 6.955, 10.926], [3.992, 9.654, 17.518], [1.4, 7.979, 10.528], [3.624, 9.481, 12.381], [10.418, 7.435, 10.872], [1.808, 2.898, 5.837], [3.081, 8.616, 6.697], [7.583, 6.535, 17.281], [1.981, 8.154, 23.521], [7.854, 8.858, 12.776], [5.481, 8.152, 23.517], [5.538, 6.969, 19.403], [0.199, 6.029, 19.401], [8.871, 7.093, 19.456], [3.732, 1.754, 23.083], [1.966, 0.897, 17.997], [3.606, 0.216, 19.323], [3.946, 6.866, 17.253], [3.63, 4.381, 17.762], [3.734, 3.224, 21.692], [7.233, 3.222, 21.701], [2.08, 3.029, 18.362], [1.99, 5.711, 23.465], [2.521, 5.266, 15.281], [0.231, 3.227, 21.704], [7.23, 1.75, 23.088], [0.035, 7.17, 17.592], [2.443, 8.256, 15.889], [8.98, 5.71, 23.472], [3.859, 5.9, 19.308], [0.234, 0.315, 19.178], [1.903, -0.704, 19.904], [8.741, 8.585, 15.544], [2.056, 6.794, 18.911], [1.985, 2.902, 23.513], [7.235, 0.497, 21.501], [1.738, 6.511, 16.781], [3.739, 5.752, 21.507], [0.224, 0.501, 21.506], [4.138, 1.607, 15.841], [5.484, 4.341, 21.989], [0.229, 8.472, 21.707], [7.234, 5.75, 21.51], [7.365, 4.145, 18.234], [3.73, 8.472, 21.7], [8.979, 2.901, 23.521], [9.293, 3.345, 18.303], [7.446, 4.89, 16.167], [3.732, 7.003, 23.094], [3.83, 3.672, 15.683], [0.231, 7.005, 23.1], [8.981, 4.342, 21.997], [0.47, 4.64, 17.775], [5.482, 0.458, 23.453], [7.231, 7.002, 23.097], [3.73, 0.497, 21.501], [8.682, 1.455, 18.407], [7.233, 8.469, 21.703], [5.483, 5.708, 23.466], [8.843, 8.246, 17.591], [0.23, 1.754, 23.091], [5.43, -0.548, 19.885], [5.482, 9.586, 21.984], [0.233, 5.753, 21.515], [8.979, 8.153, 23.525], [1.98, 9.589, 21.99], [5.479, 2.9, 23.514], [7.191, 5.931, 19.381], [9.014, -0.738, 19.82], [1.944, 2.909, 16.24], [9.167, 4.571, 19.883], [1.979, 0.462, 23.458], [8.98, 9.59, 21.991], [7.239, 0.199, 19.288], [1.984, 4.343, 21.991], [6.781, 0.417, 14.986], [8.977, 0.459, 23.464], [6.078, 1.402, 18.072], [5.433, 4.492, 19.873], [10.234, -0.582, 17.411], [7.26, 9.601, 17.633], [0.352, 2.348, 19.192], [4.152, 7.816, 12.487], [8.852, 0.647, 15.923], [5.708, 3.99, 16.329], [8.116, 5.619, 14.469], [9.511, 8.751, 10.74], [6.257, 9.394, 13.931], [2.025, 6.794, 13.445], [3.784, 2.185, 19.153], [2.034, 4.469, 19.9], [0.335, 3.837, 14.776], [9.156, 7.242, 14.159], [5.519, 0.281, 16.516], [5.415, 3.253, 18.316], [8.925, 3.449, 16.235], [2.033, 0.406, 15.643], [0.353, 6.48, 15.035], [0.164, 1.483, 14.823]]}, "run_times": ["melt and quench of 2 cells with the learned potential PET-MAD, 64 runs (164 atoms): 2,180 to 5,998 s each on 4 vCPUs (AMD EPYC, Intel Xeon).", "r²SCAN relaxation, 128 runs (164 atoms): 141 to 934 s each on 16 vCPUs (AMD EPYC, Intel Xeon).", "HSE06 single point, 4 runs (164 atoms): 595 to 769 s each on 16 vCPUs (AMD EPYC, Intel Xeon)."]}